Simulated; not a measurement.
{"formula": "Ir5Ga6", "space_group": "Immm", "property": "Mössbauer parameters", "of": {"nucleus": "193Ir"}, "method": {"name": "r²SCAN", "program": "dft", "known_error": "These runs use's own PAW data, which differ from the ground state's."}, "notes": ["Spin–orbit coupling is left out, which can move the gradients at and beside Ir. In our tests it moved some heavy elements' by next to nothing, and Bi's in Bi₂Se₃ by over half."], "caution": "Some of these results are doubtful; see the notes after them.", "values": {"sites": {"Ir1": {"isomer_shift_mm_per_s": -0.56, "quadrupole_splitting_mm_per_s": 1.08, "Vzz_1e21_V_per_m2": 6.79, "asymmetry": 0.42, "Vzz_axis": "along b"}, "Ir2": {"isomer_shift_mm_per_s": -0.56, "quadrupole_splitting_mm_per_s": 0.08}, "Ir3": {"isomer_shift_mm_per_s": -1.55, "quadrupole_splitting_mm_per_s": 0.26, "Vzz_1e21_V_per_m2": 1.68, "asymmetry": 0.02, "Vzz_axis": "along c"}}, "mean_isomer_shift_mm_per_s": -0.96}, "structure": {"cell": {"a": 4.267, "b": 5.867, "c": 12.824}, "sites": [["Ir", "2a", 0, 0, 0], ["Ir", "4i", 0, 0, 0.3269], ["Ir", "4j", 0.5, 0, 0.1606], ["Ga", "4h", 0, 0.2279, 0.5], ["Ga", "8l", 0, 0.2618, 0.1604]], "relaxed_in": "r²SCAN", "starting_structure": "a calculated one from the Alexandria database"}, "ground_state": {"method": "r²SCAN", "program": "dft", "energy_above_hull_meV_per_atom": 17, "magnetic_order": "none"}, "notes_on_the_results": {"notes": ["The parameters are for atoms at rest. Velocities are for the γ ray of 73 keV. The splitting has the sign of eQVzz, for the ground level's tabulated quadrupole moment Q of +751 mb (Stone, IAEA, INDC(NDS)-0833, 2021). A site's number counts its element's sites in the structure's order.", "At Ir2, a coarser mesh of k-points changes the quadrupole splitting by 0.08 mm/s.", "So its gradient, in 10²¹ V/m², isn't given as a value: Vzz = +0.54 along c and η = 0.12.", "At Ir3, a coarser mesh of k-points changes the quadrupole splitting by 0.03 mm/s.", "By Löwdin's projections in the DFT code, Ir1's d orbitals hold 8.19 electrons, and dxy + dx²−y² − (dxz + dyz)/2 − dz² is −0.10, with z along the axis of Vzz; Ir2's d orbitals hold 8.15 electrons, and dxy + dx²−y² − (dxz + dyz)/2 − dz² is −0.01, with z along the axis of Vzz; Ir3's d orbitals hold 8.12 electrons, and dxy + dx²−y² − (dxz + dyz)/2 − dz² is −0.02, with z along the axis of Vzz. These counts move charge from anions to cations, so they compare only between sites with like neighbours, and to about 0.03 electron. A positive imbalance makes Vzz more positive, but uneven p orbitals, which aren't counted, often outweigh it.", "The isomer shift is against Ir metal, from the density at the nucleus by a straight line that is fitted to the measured shifts of 7 sites. So few sites make the known error itself unsure, and five of them are complex ions, which we calculated in salts of our own choice."]}, "run_times": {"this_property": ["r²SCAN single point with electric field gradients (11 atoms, 1,125 k-points): 86 s on 4 vCPUs (Intel Xeon).", "r²SCAN single point with electric field gradients on a coarser k-mesh as a check (11 atoms, 540 k-points): 53 s on 4 vCPUs (Intel Xeon).", "r²SCAN single point (11 atoms, 540 k-points): 35 s on 4 vCPUs (AMD EPYC).", "Together these used 12 vCPU-minutes."]}}